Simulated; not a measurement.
{"formula": "NbFe4Co", "space_group": "F-43m", "property": "magnetic moments under pressure", "method": {"name": "r²SCAN, from cells of slightly less and more volume with the shape and atoms relaxed, at 0 K", "program": "dft", "known_error": "In our tests of r²SCAN on three strongly magnetic metals, the net moment's fall with pressure was within 12% of the measured one in two of them, but three times too small in YFe₂, and in 29 crystals whose d ln m/d ln V was 1 or more, another meta-GGA found no magnetic order in half, and typically differed by a factor of two in the rest."}, "notes": ["The remaining notes are on the crystal's structure and ground state.", "r²SCAN puts the magnetic metals Cr, Fe and Co too low in energy beside many of their compounds, so one that has been made can seem unstable, most of all where that element is among its competing phases.", "r²SCAN can give a metal moments that are too large, or that the real one lacks, and can choose the wrong order."], "caution": "Some of these results are doubtful; see the notes after them.", "structure": {"cell": {"a": 6.713}, "sites": [["Nb", "4a", 0, 0, 0], ["Fe", "16e", 0.6248, 0.6248, 0.6248], ["Co", "4c", 0.25, 0.25, 0.25]], "relaxed_in": "r²SCAN", "starting_structure": "a calculated one from the Alexandria database"}, "values": {"log_moment_slope_with_log_volume": 1.25, "hydrostatic_bulk_modulus_GPa": 165}, "ground_state": {"method": "r²SCAN", "program": "dft", "energy_above_hull_meV_per_atom": 155, "magnetic_order": "ferrimagnetic"}, "notes_on_the_results": {"notes": ["With 2% less and more volume (steps of 0.02 in ln V), and the shape and atoms relaxed, in the same magnetic order, the pressure changes by +3.39 and −3.22 GPa, which is a bulk modulus of 165 GPa.", "The integral of the spin density's size, which is 2.26 μB per atom, changes by −2.68% when squeezed and by +2.33% when stretched, so d ln m/d ln V is 1.25. The net moment changes by −0.205 and +0.176 μB per formula unit.", "Its elastic constants didn't settle whether the structure is mechanically stable, and these results are for it with its symmetry kept."]}, "run_times": {"this_property": ["r²SCAN relaxation in a fixed cell, 3 runs (6 atoms, 11×11×11 k-mesh, spin-polarised): from 11 s (1 step) to 29 s (3 steps) on 16 vCPUs (Intel Xeon), summing to 56 s."]}}